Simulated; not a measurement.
{"series": "Wet etching by water, with 3 further water molecules: Si(SiH₃)–H, with H or OH on the centre", "what_changes": "the number of OH groups on the centre", "about": "These values are gathered from the members' own records, and the series may have further members that aren't given here. A pair of members is compared in the methods that have both. The methods disagree on it if two put it in opposite orders, each by more than any stated margin, and it's otherwise too close to tell if one is within that margin. Signs are counted likewise. A percentage is null where the mean size is within the margin. Agreement between methods doesn't show that they're right.", "quantities": [{"quantity": "the free-energy barrier at 25 °C, in kJ/mol, as the largest rise from the separate reactants, their complex or an intermediate", "methods_and_checks": ["Each cluster is a free molecule, whose name gives the bond that breaks after a dash, or as atoms 1 and 2 of its SMILES, and one step's rate isn't a film's etch rate. The functionals' values are def2-TZVPD single points by PySCF 2.15.1, in SMD water unless another continuum is named, on B3LYP-D4's structures, which a learned potential proposed, and with B3LYP-D4's vibrations. Any CCSD(T) is Psi4 1.11's DLPNO, with MP2's correction to the basis limit and ωB97M-V's solvation. The separate reactants are the cluster alone, and the etchant with its waters, each at 1 mol/L but for water, which is pure. Every method's barrier is along the path whose top is the lowest found by ωB97M-V, though it may start from a minimum beside that path, and every method's highest free energy is on that same path, which needn't be the lowest by the other methods. These calculations missed their check against measurements. ωB97M-V's barriers are 13 kJ/mol (17%) off on average for molecules in water, and order 49 of 53 clearly different pairs rightly, but its differences are about as far off as the measured ones are large. Against films' etch rates it's 27 kJ/mol (30%) off for Si, Ge and their compounds, and 44 (54%) too low for metals' oxides. It orders only 24 of 35 clear pairs of films rightly, and wrongly makes nitride faster than silica in dilute HF, and Ge slower than Si in H₂O₂."], "members": [{"member": "SiH₂(SiH₃)–H", "note": "Direct.", "ωB97M-V": 129.6, "PBE0-D3(BJ)": 119.1, "r²SCAN-D4": 111.9, "LC-ωPBE-D3(BJ)": 127.1, "CCSD(T)": 145.9, "ωB97M-V in C-PCM": 139.1}, {"member": "SiH(SiH₃)(OH)–H", "note": "Associative.", "ωB97M-V": 105.5, "PBE0-D3(BJ)": 90.9, "r²SCAN-D4": 80.1, "LC-ωPBE-D3(BJ)": 106.8, "CCSD(T)": 114.7, "ωB97M-V in C-PCM": 107.9}, {"member": "Si(SiH₃)(OH)₂–H", "note": "Associative.", "ωB97M-V": 96.8, "PBE0-D3(BJ)": 83.3, "r²SCAN-D4": 74.3, "LC-ωPBE-D3(BJ)": 97.6, "CCSD(T)": 106.2, "ωB97M-V in C-PCM": 100.5}], "agreement": {"margin": 4.0, "all methods": {"on_each_member's_sign": {"agree": 3, "disagree": 0}, "on_each_pair's_order": {"agree": 3, "disagree": 0}}, "PBE0-D3(BJ) against ωB97M-V": {"on_each_member's_sign": {"agree": 3, "disagree": 0}, "on_each_pair's_order": {"agree": 3, "disagree": 0}, "mean_difference": -12.9, "mean_absolute_difference_as_percent_of_the_mean_size": 11.6, "mean_absolute_difference_in_changes_between_members_as_percent_of_their_mean_size": 12.5}, "r²SCAN-D4 against ωB97M-V": {"on_each_member's_sign": {"agree": 3, "disagree": 0}, "on_each_pair's_order": {"agree": 3, "disagree": 0}, "mean_difference": -21.9, "mean_absolute_difference_as_percent_of_the_mean_size": 19.8, "mean_absolute_difference_in_changes_between_members_as_percent_of_their_mean_size": 23.5}, "LC-ωPBE-D3(BJ) against ωB97M-V": {"on_each_member's_sign": {"agree": 3, "disagree": 0}, "on_each_pair's_order": {"agree": 3, "disagree": 0}, "mean_difference": -0.133, "mean_absolute_difference_as_percent_of_the_mean_size": 1.4, "mean_absolute_difference_in_changes_between_members_as_percent_of_their_mean_size": 11.6}, "CCSD(T) against ωB97M-V": {"on_each_member's_sign": {"agree": 3, "disagree": 0}, "on_each_pair's_order": {"agree": 3, "disagree": 0}, "mean_difference": 11.6, "mean_absolute_difference_as_percent_of_the_mean_size": 10.5, "mean_absolute_difference_in_changes_between_members_as_percent_of_their_mean_size": 21.6}, "ωB97M-V in C-PCM against ωB97M-V": {"on_each_member's_sign": {"agree": 3, "disagree": 0}, "on_each_pair's_order": {"agree": 3, "disagree": 0}, "mean_difference": 5.2, "mean_absolute_difference_as_percent_of_the_mean_size": 4.7, "mean_absolute_difference_in_changes_between_members_as_percent_of_their_mean_size": 21.6}}}, {"quantity": "the path's highest free energy above the separate reactants at 25 °C, in kJ/mol", "methods_and_checks": ["Each cluster is a free molecule, whose name gives the bond that breaks after a dash, or as atoms 1 and 2 of its SMILES, and one step's rate isn't a film's etch rate. The functionals' values are def2-TZVPD single points by PySCF 2.15.1, in SMD water unless another continuum is named, on B3LYP-D4's structures, which a learned potential proposed, and with B3LYP-D4's vibrations. Any CCSD(T) is Psi4 1.11's DLPNO, with MP2's correction to the basis limit and ωB97M-V's solvation. The separate reactants are the cluster alone, and the etchant with its waters, each at 1 mol/L but for water, which is pure. Every method's barrier is along the path whose top is the lowest found by ωB97M-V, though it may start from a minimum beside that path, and every method's highest free energy is on that same path, which needn't be the lowest by the other methods. These calculations missed their check against measurements. ωB97M-V's barriers are 13 kJ/mol (17%) off on average for molecules in water, and order 49 of 53 clearly different pairs rightly, but its differences are about as far off as the measured ones are large. Against films' etch rates it's 27 kJ/mol (30%) off for Si, Ge and their compounds, and 44 (54%) too low for metals' oxides. It orders only 24 of 35 clear pairs of films rightly, and wrongly makes nitride faster than silica in dilute HF, and Ge slower than Si in H₂O₂."], "members": [{"member": "SiH₂(SiH₃)–H", "ωB97M-V": 129.6, "PBE0-D3(BJ)": 119.1, "r²SCAN-D4": 111.9, "LC-ωPBE-D3(BJ)": 127.1, "CCSD(T)": 145.9, "ωB97M-V in C-PCM": 139.1}, {"member": "SiH(SiH₃)(OH)–H", "ωB97M-V": 105.5, "PBE0-D3(BJ)": 90.9, "r²SCAN-D4": 80.1, "LC-ωPBE-D3(BJ)": 106.8, "CCSD(T)": 114.7, "ωB97M-V in C-PCM": 107.9}, {"member": "Si(SiH₃)(OH)₂–H", "ωB97M-V": 96.8, "PBE0-D3(BJ)": 83.3, "r²SCAN-D4": 74.3, "LC-ωPBE-D3(BJ)": 97.6, "CCSD(T)": 106.2, "ωB97M-V in C-PCM": 100.5}], "agreement": {"margin": 4.0, "all methods": {"on_each_member's_sign": {"agree": 3, "disagree": 0}, "on_each_pair's_order": {"agree": 3, "disagree": 0}}, "PBE0-D3(BJ) against ωB97M-V": {"on_each_member's_sign": {"agree": 3, "disagree": 0}, "on_each_pair's_order": {"agree": 3, "disagree": 0}, "mean_difference": -12.9, "mean_absolute_difference_as_percent_of_the_mean_size": 11.6, "mean_absolute_difference_in_changes_between_members_as_percent_of_their_mean_size": 12.5}, "r²SCAN-D4 against ωB97M-V": {"on_each_member's_sign": {"agree": 3, "disagree": 0}, "on_each_pair's_order": {"agree": 3, "disagree": 0}, "mean_difference": -21.9, "mean_absolute_difference_as_percent_of_the_mean_size": 19.8, "mean_absolute_difference_in_changes_between_members_as_percent_of_their_mean_size": 23.5}, "LC-ωPBE-D3(BJ) against ωB97M-V": {"on_each_member's_sign": {"agree": 3, "disagree": 0}, "on_each_pair's_order": {"agree": 3, "disagree": 0}, "mean_difference": -0.133, "mean_absolute_difference_as_percent_of_the_mean_size": 1.4, "mean_absolute_difference_in_changes_between_members_as_percent_of_their_mean_size": 11.6}, "CCSD(T) against ωB97M-V": {"on_each_member's_sign": {"agree": 3, "disagree": 0}, "on_each_pair's_order": {"agree": 3, "disagree": 0}, "mean_difference": 11.6, "mean_absolute_difference_as_percent_of_the_mean_size": 10.5, "mean_absolute_difference_in_changes_between_members_as_percent_of_their_mean_size": 21.6}, "ωB97M-V in C-PCM against ωB97M-V": {"on_each_member's_sign": {"agree": 3, "disagree": 0}, "on_each_pair's_order": {"agree": 3, "disagree": 0}, "mean_difference": 5.2, "mean_absolute_difference_as_percent_of_the_mean_size": 4.7, "mean_absolute_difference_in_changes_between_members_as_percent_of_their_mean_size": 21.6}}}, {"quantity": "the free energy of the whole reaction with the neutral reagent, between separate molecules with no explicit water at 25 °C, in kJ/mol", "methods_and_checks": ["Each cluster is a free molecule, whose name gives the bond that breaks after a dash, or as atoms 1 and 2 of its SMILES, and one step's rate isn't a film's etch rate. The functionals' values are def2-TZVPD single points by PySCF 2.15.1, in SMD water unless another continuum is named, on B3LYP-D4's structures, which a learned potential proposed, and with B3LYP-D4's vibrations. Any CCSD(T) is Psi4 1.11's DLPNO, with MP2's correction to the basis limit and ωB97M-V's solvation. The separate reactants are the cluster alone, and the etchant with its waters, each at 1 mol/L but for water, which is pure.", "Against eight measured equilibria, ωB97M-V's net reactions are 28 kJ/mol (109%) too favourable for the four in which HF replaces a borate's OH, and 6 (47%) off on average for the rest."], "members": [{"member": "SiH₂(SiH₃)–H", "ωB97M-V": -48.6, "PBE0-D3(BJ)": -41.0, "r²SCAN-D4": -51.8, "LC-ωPBE-D3(BJ)": -44.6, "CCSD(T)": -47.4, "ωB97M-V in C-PCM": -56.1}, {"member": "SiH(SiH₃)(OH)–H", "ωB97M-V": -78.4, "PBE0-D3(BJ)": -70.6, "r²SCAN-D4": -82.7, "LC-ωPBE-D3(BJ)": -74.2, "CCSD(T)": -77.1, "ωB97M-V in C-PCM": -85.9}, {"member": "Si(SiH₃)(OH)₂–H", "ωB97M-V": -91.1, "PBE0-D3(BJ)": -84.4, "r²SCAN-D4": -98.3, "LC-ωPBE-D3(BJ)": -86.8, "CCSD(T)": -89.6, "ωB97M-V in C-PCM": -98.5}], "agreement": {"margin": 4.0, "all methods": {"on_each_member's_sign": {"agree": 3, "disagree": 0}, "on_each_pair's_order": {"agree": 3, "disagree": 0}}, "PBE0-D3(BJ) against ωB97M-V": {"on_each_member's_sign": {"agree": 3, "disagree": 0}, "on_each_pair's_order": {"agree": 3, "disagree": 0}, "mean_difference": 7.37, "mean_absolute_difference_as_percent_of_the_mean_size": 10.1, "mean_absolute_difference_in_changes_between_members_as_percent_of_their_mean_size": 2.6}, "r²SCAN-D4 against ωB97M-V": {"on_each_member's_sign": {"agree": 3, "disagree": 0}, "on_each_pair's_order": {"agree": 3, "disagree": 0}, "mean_difference": -4.9, "mean_absolute_difference_as_percent_of_the_mean_size": 6.7, "mean_absolute_difference_in_changes_between_members_as_percent_of_their_mean_size": 9.4}, "LC-ωPBE-D3(BJ) against ωB97M-V": {"on_each_member's_sign": {"agree": 3, "disagree": 0}, "on_each_pair's_order": {"agree": 3, "disagree": 0}, "mean_difference": 4.17, "mean_absolute_difference_as_percent_of_the_mean_size": 5.7, "mean_absolute_difference_in_changes_between_members_as_percent_of_their_mean_size": 0.7}, "CCSD(T) against ωB97M-V": {"on_each_member's_sign": {"agree": 3, "disagree": 0}, "on_each_pair's_order": {"agree": 3, "disagree": 0}, "mean_difference": 1.33, "mean_absolute_difference_as_percent_of_the_mean_size": 1.8, "mean_absolute_difference_in_changes_between_members_as_percent_of_their_mean_size": 0.7}, "ωB97M-V in C-PCM against ωB97M-V": {"on_each_member's_sign": {"agree": 3, "disagree": 0}, "on_each_pair's_order": {"agree": 3, "disagree": 0}, "mean_difference": -7.47, "mean_absolute_difference_as_percent_of_the_mean_size": 10.3, "mean_absolute_difference_in_changes_between_members_as_percent_of_their_mean_size": 0.2}}}]}